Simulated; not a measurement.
{"formula": "RbLaS2", "space_group": "R-3m", "property": "Seebeck coefficient against doping and temperature", "of": {"carriers": "holes"}, "method": {"name": "Boltzmann equation at a constant relaxation time, on HSE06's bands with spin–orbit coupling, as our own script fitted them to its levels and r²SCAN's", "program": "The DFT code and BoltzTraP2 26.3.1", "known_error": "In our only tests with gaps over 1 eV in r²SCAN, on three oxides and TiCoSb, whose gaps reach 2.2 eV, it fell short of all 14 measured coefficients, typically by a third."}, "notes": ["BoltzTraP2 interpolated the bands from 208 k-points that symmetry leaves distinct, and misses further points near the edges by about 2 meV.", "Each mass is that of one parabolic band with as many holes and the same conductivity or Seebeck coefficient.", "The values without an axis are for grains of all orientations side by side.", "While one sign of carrier conducts, the coefficient depends on how the relaxation time changes with energy, and not on its length. The second set of values has scattering in proportion to the density of states, which in doped crystals missed measurements by more, nearly always falling short, and sometimes had the wrong sign.", "Doping only moves the Fermi level in the static crystal's bands, which is crude at 10²¹ per cm³. Phonon drag and polarons are left out, and whether the crystal can be so doped or so heated isn't calculated.", "The remaining notes are on the crystal's structure and ground state.", "The gap in r²SCAN+rVV10 is typically 20 to 30% too narrow, by our tests."], "caution": "Some of these results are doubtful; see the notes after them.", "values": {"net_doping_per_cm3": [1e+18, 1e+19, 1e+20, 1e+21], "seebeck_coefficient_microvolt_per_K": {"300 K": [568, 375, 217, 127], "600 K": [762, 564, 372, 205], "900 K": [837, 639, 442, 254]}, "seebeck_coefficient_with_scattering_by_density_of_states_microvolt_per_K": {"300 K": [443, 250, 84, -7], "600 K": [603, 406, 215, 68], "900 K": [701, 503, 308, 139]}, "seebeck_coefficient_by_axis_microvolt_per_K": {"a": {"300 K": [566, 373, 213, 123], "600 K": [759, 562, 370, 204], "900 K": [838, 640, 443, 255]}, "c": {"300 K": [586, 394, 242, 147], "600 K": [777, 579, 386, 208], "900 K": [834, 636, 438, 245]}}, "conductivity_over_relaxation_time_1e18_per_ohm_m_s": {"300 K": [0.019, 0.19, 1.6, 11], "600 K": [0.011, 0.11, 1.0, 8.9], "900 K": [0.0082, 0.082, 0.82, 7.6]}, "conductivity_over_relaxation_time_by_axis_1e18_per_ohm_m_s": {"a": {"300 K": [0.025, 0.24, 2.1, 14], "600 K": [0.014, 0.14, 1.3, 11], "900 K": [0.01, 0.1, 1.0, 9.6]}, "c": {"300 K": [0.0074, 0.073, 0.65, 5.6], "600 K": [0.005, 0.05, 0.49, 4.5], "900 K": [0.0039, 0.039, 0.39, 3.7]}}, "fermi_level_below_the_valence_band_top_eV": {"300 K": [-0.1, -0.03, 0.03, 0.12], "600 K": [-0.3, -0.18, -0.06, 0.08], "900 K": [-0.53, -0.35, -0.17, 0.02]}, "conductivity_mass_in_electron_masses": {"300 K": [1.5, 1.5, 1.7, 2.5], "600 K": [2.6, 2.6, 2.7, 3.2], "900 K": [3.4, 3.4, 3.5, 3.7]}, "seebeck_mass_in_electron_masses": {"300 K": [1.8, 1.8, 2.4, 4.9], "600 K": [4.0, 4.0, 4.2, 5.0], "900 K": [4.8, 4.8, 4.8, 5.0]}, "highest_power_factor_over_relaxation_time_1e10_W_per_m_K2_s": {"300 K": 18, "600 K": 37, "900 K": 49}, "doping_at_that_power_factor_per_cm3": {"300 K": 1e+21, "600 K": 1e+21, "900 K": 1e+21}, "seebeck_coefficient_at_that_power_factor_microvolt_per_K": {"300 K": 127, "600 K": 205, "900 K": 254}, "gap_of_these_bands_eV": 3.42}, "structure": {"cell": {"a": 4.296, "c": 22.793}, "sites": [["Rb", "3a", 0, 0, 0], ["La", "3b", 0, 0, 0.5], ["S", "6c", 0, 0, 0.2337]], "relaxed_in": "r²SCAN+rVV10", "starting_structure": "a measured one from the Crystallography Open Database"}, "ground_state": {"method": "r²SCAN+rVV10", "program": "dft", "energy_above_hull_meV_per_atom": 0, "magnetic_order": "none"}, "notes_on_the_results": {"notes": ["The bands are r²SCAN's, corrected by a fit to HSE06's own levels at 56 k-points. Near the edges the fit misses a point that is left out of it by about 3 meV, on average.", "The bands have a gap of 3.42 eV, against a gap of 2.93 eV in r²SCAN with spin–orbit coupling. HSE06 places f bands only roughly, so these results would be unreliable if the narrow f bands of La lay near a band edge, which this calculation doesn't tell.", "Within 0.3 eV of their top, the valence bands have maxima at Γ (one valley), at Γ (one valley, 0.08 eV lower), at a point near k = (0.25, 0.01, 0.9) (6 valleys, 0.12 eV lower) and at Γ (one valley, 0.25 eV lower). Here k is in the reciprocal axes of the conventional cell. Valleys with a barrier of under 15 meV between them count as one.", "The highest power factor is sought among the dopings of 10¹⁷ to 10²¹ per cm³ that give the coefficient the carriers' own sign, and leave the Fermi level within 0.5 eV of the gap. At 300, 600 and 900 K it is still rising at one of those limits."]}, "run_times": {"this_property": ["r²SCAN single point, 2 runs (4 atoms): 6 s (81 k-points) and 9 s (392 k-points) on 4 vCPUs (Intel Xeon).", "r²SCAN single point with band energies, 2 runs (4 atoms, 81 k-points): 7 s (bands at 8 k-points) and 9 s (bands at 68 k-points) on 4 vCPUs (Intel Xeon).", "r²SCAN+SOC single point with band energies, 5 runs (4 atoms, 81 k-points): from 12 s (bands at 8 k-points) to 22 s (bands at 48 k-points) on 4 vCPUs (Intel Xeon), summing to 82 s.", "r²SCAN+SOC single point with band energies (4 atoms, 81 k-points, bands at 146 k-points): 18 s on 16 vCPUs (Intel Xeon).", "Gaussian-process model of a hybrid's correction to the bands, 3 runs: 1 to 2 s each on 4 vCPUs (AMD EPYC), summing to 4 s.", "HSE06+SOC single point with band energies, 2 runs (4 atoms, 49 k-points, light settings): 59 s (bands at 28 k-points) and 71 s (bands at 20 k-points) on 16 vCPUs (Intel Xeon).", "BoltzTraP2, band interpolation and Boltzmann transport (4 atoms, 6 bands, 208 irreducible k-points): 7 s on 4 vCPUs (AMD EPYC).", "BoltzTraP2, band interpolation and search for valleys (4 atoms, 6 bands, 208 irreducible k-points): 4 s on 4 vCPUs (AMD EPYC).", "Together these used 48 vCPU-minutes."]}}